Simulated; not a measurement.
{"material": "amorphous SiO₂/largely crystalline HfO₂ with an oxide layer of 75% Sn and 25% Sc", "family": "dipole layers between amorphous silica and largely crystalline hafnia", "design": {"dopant": "Sc", "codopant": "Sn", "share": 75}, "added_cations_1e14_per_cm2": {"Sc": 1.81, "Sn": 5.44}, "method": "Learned potentials made this structure. NEP89 quenched the two films, and PET-MAD relaxed them, and then, with every mass set to 25 u, melted the middle of the stack at 5000 K, held it at 3200 K for 4.5 ps, cooled it to 1400 K in 9 ps and then to 100 K, and relaxed it. r²SCAN at 500 eV (PAW, Γ point, dipole correction) then relaxed it for up to 12 steps, towards 0.12 eV/Å. Atoms tagged 0 stayed where the potentials put them, and those tagged 2 moved as one body. The undoped stacks' and crystalline oxides' values were calculated beforehand in the DFT code, with the same PAW files. A threshold shift is the vacuum step of a blank, which is the same stack with a layer of HfO₂, less this stack's.", "check_against_measurements": "This method missed its check: for six elements, differences between mean shifts were 0.32 V off, where 0.25 was allowed and predicting no change gives 0.44. That supports a large change's direction, and not its size. The other quantities are unchecked. Measured with Sc alone, in other stacks: −0.05 V for a whole film of its oxide, with fixed charge taken out (Adachi et al., ECS Transactions 11(4), 157, 2007). No measured shift was compared for Sn.", "limits": "There is no silicon channel, gate metal or fixed charge, and the layer was put at the interface by hand. The potentials have no explicit long-range electrostatics. PET-MAD's energies favour large dipoles more than r²SCAN's do, so it probably exaggerates differences between layers. The slab's free faces can set its gap. The melt's height is fixed by an assumed volume for each oxide, which the added thickness mostly repeats.", "note": "This is one small glass. Its step scatters from glass to glass by 0.6 to 1.2 V, depending on the layer, so only the mean of many is a prediction. A state's shares are as the DFT code divides it among the atoms, and another division would give other shares.", "zero_of_the_shifts": "The blank only adds HfO₂ to HfO₂, which should shift nothing, yet its vacuum step lies 0.26 ± 0.05 V from that of the stack with no layer, for an unknown cause. So the zero of these shifts is unsure by about that much, and those from the blank were mostly more negative than the measured ones. This layer's mean shift is negative from the blank and positive from the stack with no layer, so the calculation doesn't show which way it moves a threshold.", "threshold_shift_of_all_cells_V": {"mean": -0.063, "standard_error": 0.071, "cells": 120, "mean_from_the_stack_with_no_layer": 0.221}, "r2SCAN": {"vacuum_step_hafnia_less_silica_eV": -0.188, "slab_gap_eV": 1.549, "highest_filled_state_shares": {"O": 0.96, "Si": 0.0, "Hf": 0.04, "Sn": 0.0, "Sc": 0.0}, "lowest_empty_state_shares": {"O": 0.58, "Si": 0.02, "Hf": 0.02, "Sn": 0.38, "Sc": 0.01}, "threshold_shift_V": -1.24, "largest_force_left_eV_per_angstrom": 0.336, "dopants": {"Sc": {"effective_coordination_number": 5.14, "oxygen_bond_angstrom": 2.109, "share_of_its_oxygens_on_Si": 0.45, "share_of_its_oxygens_on_Hf": 0.55}, "Sn": {"effective_coordination_number": 4.52, "oxygen_bond_angstrom": 2.006, "share_of_its_oxygens_on_Si": 0.33, "share_of_its_oxygens_on_Hf": 0.58}}, "Si_O_Si_bridges": 41, "oxygens_on_one_Si": 14, "O_O_bonds": 0}, "structure_from_the_learned_potentials": {"cell_angstrom": [10.5, 10.5, 29.0], "elements": "O Si Si Si O O O Si O O O Si Si O Si O Si Si Si O Si O O Si O O O Si Si O O O O O Si O O Si O O Si O O O O Si O O Si O O O O Si O Si O O O Si Si O O Si O O O O O O O O O O O O O O O Hf O O O Hf O O O Hf O O Hf O Hf O O O O Hf O O O Hf O O Hf O O Hf Hf Hf O O O Hf O Hf O O O O O Hf Hf Hf Hf O O O Hf Hf O O Hf O O O Hf Hf Hf O Hf O O O O O O O O O O Sn O Sn Sn O Sn O O O O O Sc Sc Sn Sn O", "tags": "00111100000110111001000110100110001110100111110011010100111110001101111012212111111212121221211121122221122121122121221212122111122212221121222111111111111111111111111", "positions_angstrom": [[3.377, 3.662, 5.86], [4.443, 4.417, 6.844], [7.267, 6.704, 9.03], [5.017, 7.117, 10.849], [10.064, 5.959, 11.216], [1.554, 9.704, 12.919], [4.053, 10.207, 8.309], [3.452, 9.07, 7.306], [10.32, 10.194, 5.674], [0.429, 7.787, 6.957], [9.6, 4.135, 7.172], [3.27, 1.875, 11.526], [4.846, 10.195, 9.744], [0.727, 4.237, 5.217], [10.261, 5.856, 16.459], [3.952, 0.745, 10.586], [0.326, 8.71, 13.153], [1.226, 7.245, 8.306], [0.24, 4.218, 8.29], [3.682, 10.088, 14.608], [5.361, 7.169, 6.789], [0.87, 9.965, 8.129], [9.397, 2.346, 5.183], [9.894, 7.438, 10.58], [0.486, 1.351, 10.069], [4.699, 8.564, 6.402], [8.709, 1.586, 11.145], [9.644, 3.925, 5.585], [10.428, 0.563, 8.804], [1.716, 1.658, 12.013], [9.016, 10.322, 9.333], [4.219, 6.012, 6.722], [7.773, 5.666, 7.816], [6.551, 6.678, 5.797], [0.047, 1.802, 11.631], [3.024, 5.386, 13.926], [9.951, 3.883, 9.622], [0.819, 9.331, 6.629], [4.841, 7.328, 12.464], [2.749, 7.837, 8.144], [1.814, 3.294, 6.063], [8.628, 7.439, 9.527], [10.134, 1.17, 13.152], [6.704, 0.099, 14.487], [6.028, 4.792, 13.186], [2.069, 6.569, 14.538], [6.019, 4.172, 6.452], [0.948, 5.666, 8.402], [7.898, 0.273, 10.441], [6.411, 0.232, 9.685], [9.992, 1.498, 7.551], [9.899, 8.457, 11.823], [1.41, 1.772, 5.653], [4.265, 4.305, 9.972], [2.364, 9.515, 6.178], [7.235, 5.285, 6.307], [1.52, 5.88, 20.184], [3.252, 3.327, 10.781], [0.689, 7.824, 9.706], [9.598, 4.434, 11.104], [6.585, 3.877, 11.928], [4.112, 3.984, 8.369], [5.928, 7.349, 8.316], [10.37, 1.303, 5.969], [5.722, 3.882, 10.548], [10.42, 3.416, 12.035], [1.483, 3.366, 7.661], [7.544, 10.049, 11.882], [4.775, 8.662, 10.338], [8.046, 4.372, 11.469], [4.028, 5.908, 10.294], [8.346, 4.826, 5.19], [8.214, 2.511, 14.56], [3.399, 5.118, 21.999], [10.398, 10.367, 21.996], [8.786, 0.657, 20.202], [6.898, 7.645, 21.809], [6.625, 2.88, 16.645], [0.267, 5.768, 18.019], [4.972, 1.725, 17.458], [5.34, 6.251, 20.073], [5.046, 10.224, 16.748], [0.722, 3.022, 19.334], [10.399, 3.644, 23.385], [6.766, 5.91, 17.857], [8.647, 2.35, 23.756], [5.107, 0.095, 20.148], [1.648, 0.98, 22.279], [3.09, 0.47, 18.057], [5.148, 7.602, 23.765], [3.399, 3.642, 23.382], [8.431, 9.91, 16.652], [5.15, 0.979, 22.279], [2.393, 2.888, 17.269], [4.859, 3.211, 18.746], [0.983, 7.256, 13.592], [3.397, 2.391, 21.796], [10.25, 9.196, 16.315], [8.748, 6.06, 20.218], [1.652, 4.79, 23.816], [3.398, 10.364, 21.993], [8.648, 6.236, 22.296], [1.648, 2.35, 23.75], [5.004, 4.861, 15.589], [1.198, 1.568, 18.187], [8.649, 10.046, 23.813], [10.399, 5.12, 22.004], [7.17, 7.014, 19.449], [10.397, 8.899, 23.392], [3.101, 9.34, 16.462], [1.596, 0.573, 20.151], [5.148, 2.349, 23.751], [10.391, 2.395, 21.798], [10.311, 4.683, 19.756], [5.149, 4.789, 23.815], [10.299, 9.564, 20.011], [10.389, 7.646, 21.81], [8.646, 7.603, 23.771], [6.518, 6.533, 10.492], [6.897, 2.393, 21.796], [1.439, 8.138, 16.983], [8.648, 0.983, 22.282], [7.074, 10.2, 19.673], [5.151, 6.231, 22.293], [6.9, 3.642, 23.384], [6.878, 1.106, 18.285], [6.566, 8.671, 18.32], [9.474, 4.571, 15.924], [2.162, 0.814, 13.964], [3.398, 8.898, 23.388], [6.9, 5.118, 22.001], [1.65, 10.045, 23.81], [2.062, 6.935, 18.549], [5.147, 10.045, 23.811], [1.646, 7.603, 23.763], [8.65, 4.791, 23.817], [3.222, 9.802, 19.758], [2.982, 3.916, 15.771], [6.899, 8.897, 23.391], [1.267, 5.665, 15.665], [1.649, 6.232, 22.293], [6.899, 10.365, 21.996], [3.396, 7.643, 21.808], [10.015, 2.005, 16.856], [0.064, 10.237, 18.171], [6.532, 2.418, 12.655], [3.613, 8.369, 18.336], [8.522, 8.663, 19.813], [4.383, 2.406, 15.626], [9.547, 7.27, 16.271], [1.489, 10.5, 15.829], [8.255, 2.486, 17.689], [1.643, 2.764, 14.682], [4.919, 6.308, 14.215], [5.062, 5.106, 18.394], [8.642, 3.783, 19.021], [5.25, 9.652, 13.361], [3.877, 1.608, 13.0], [9.881, 9.238, 14.34], [1.546, 8.526, 19.818], [3.252, 7.534, 15.148], [3.301, 5.556, 17.622], [6.128, 3.205, 14.748], [10.104, 2.934, 15.024], [6.682, 9.236, 16.292], [8.048, 1.028, 13.223], [5.93, 8.04, 14.814]]}, "structure_after_r2SCAN": {"cell_angstrom": [10.5, 10.5, 29.0], "elements": "O Si Si Si O O O Si O O O Si Si O Si O Si Si Si O Si O O Si O O O Si Si O O O O O Si O O Si O O Si O O O O Si O O Si O O O O Si O Si O O O Si Si O O Si O O O O O O O O O O O O O O O Hf O O O Hf O O O Hf O O Hf O Hf O O O O Hf O O O Hf O O Hf O O Hf Hf Hf O O O Hf O Hf O O O O O Hf Hf Hf Hf O O O Hf Hf O O Hf O O O Hf Hf Hf O Hf O O O O O O O O O O Sn O Sn Sn O Sn O O O O O Sc Sc Sn Sn O", "tags": "00111100000110111001000110100110001110100111110011010100111110001101111012212111111212121221211121122221122121122121221212122111122212221121222111111111111111111111111", "positions_angstrom": [[3.377, 3.662, 5.86], [4.443, 4.417, 6.844], [7.3, 6.703, 9.008], [5.078, 7.066, 10.803], [10.12, 5.842, 11.193], [1.631, 9.608, 12.904], [4.053, 10.207, 8.309], [3.452, 9.07, 7.306], [10.32, 10.194, 5.674], [0.429, 7.787, 6.957], [9.6, 4.135, 7.172], [3.526, 1.863, 11.621], [4.872, 10.122, 9.707], [0.727, 4.237, 5.217], [10.352, 5.298, 16.222], [4.207, 0.695, 10.719], [0.451, 8.561, 13.142], [1.226, 7.245, 8.306], [0.24, 4.218, 8.29], [3.951, 9.51, 14.238], [5.361, 7.169, 6.789], [0.87, 9.965, 8.129], [9.397, 2.346, 5.183], [9.941, 7.338, 10.588], [0.506, 1.3, 10.093], [4.699, 8.564, 6.402], [8.33, 1.464, 10.846], [9.644, 3.925, 5.585], [10.428, 0.563, 8.804], [1.988, 1.464, 12.05], [9.07, 10.194, 9.206], [4.219, 6.012, 6.722], [7.773, 5.666, 7.816], [6.551, 6.678, 5.797], [0.422, 1.709, 11.668], [3.11, 5.134, 13.546], [9.975, 3.799, 9.606], [0.819, 9.331, 6.629], [5.046, 7.219, 12.472], [2.749, 7.837, 8.144], [1.814, 3.294, 6.063], [8.681, 7.38, 9.529], [10.08, 0.967, 12.853], [6.804, -0.229, 14.104], [6.086, 4.541, 13.11], [2.178, 6.176, 14.374], [6.019, 4.172, 6.452], [0.948, 5.666, 8.402], [7.818, 0.077, 10.174], [6.408, 0.004, 9.351], [9.992, 1.498, 7.551], [9.968, 8.312, 11.862], [1.41, 1.772, 5.653], [4.355, 4.266, 9.958], [2.364, 9.515, 6.178], [7.235, 5.285, 6.307], [1.504, 5.18, 20.021], [3.406, 3.26, 10.81], [0.724, 7.794, 9.729], [9.696, 4.298, 11.112], [6.666, 3.703, 11.834], [4.112, 3.984, 8.369], [5.928, 7.349, 8.316], [10.37, 1.303, 5.969], [5.86, 3.886, 10.426], [10.624, 3.29, 11.976], [1.483, 3.366, 7.661], [7.458, 9.722, 11.565], [4.759, 8.617, 10.394], [8.173, 4.192, 11.564], [4.081, 5.857, 10.333], [8.346, 4.826, 5.19], [8.117, 2.076, 14.328], [3.408, 4.416, 21.898], [10.407, 9.665, 21.895], [8.822, -0.017, 20.091], [6.907, 6.943, 21.708], [6.561, 2.035, 16.391], [0.31, 5.148, 17.799], [4.951, 1.043, 17.409], [5.338, 5.532, 19.987], [5.143, 9.52, 16.538], [0.585, 2.308, 19.19], [10.408, 2.942, 23.284], [6.693, 5.479, 17.688], [8.656, 1.648, 23.655], [5.099, -0.518, 20.057], [1.658, 0.278, 22.177], [3.181, -0.202, 17.99], [5.157, 6.9, 23.663], [3.408, 2.94, 23.28], [8.389, 9.173, 16.624], [5.159, 0.277, 22.178], [2.467, 2.261, 17.338], [5.0, 2.609, 18.582], [1.149, 7.112, 13.591], [3.406, 1.689, 21.694], [10.291, 8.635, 16.229], [8.757, 5.36, 20.095], [1.661, 4.088, 23.714], [3.408, 9.662, 21.892], [8.658, 5.534, 22.195], [1.657, 1.648, 23.648], [4.882, 4.154, 15.442], [1.213, 0.887, 18.099], [8.658, 9.345, 23.711], [10.408, 4.418, 21.902], [7.173, 6.342, 19.458], [10.407, 8.197, 23.29], [3.187, 8.729, 16.412], [1.615, -0.106, 20.025], [5.158, 1.647, 23.65], [10.4, 1.693, 21.696], [10.291, 4.032, 19.57], [5.158, 4.087, 23.713], [10.301, 8.883, 19.931], [10.399, 6.944, 21.709], [8.655, 6.902, 23.67], [6.577, 6.513, 10.47], [6.906, 1.691, 21.695], [1.493, 7.573, 16.835], [8.657, 0.281, 22.18], [7.082, 9.576, 19.68], [5.16, 5.529, 22.191], [6.909, 2.94, 23.283], [6.871, 0.425, 18.23], [6.415, 8.026, 18.464], [9.62, 4.012, 15.645], [2.558, 0.489, 14.036], [3.408, 8.196, 23.287], [6.91, 4.416, 21.9], [1.659, 9.343, 23.708], [2.043, 6.298, 18.439], [5.157, 9.343, 23.709], [1.655, 6.901, 23.662], [8.66, 4.089, 23.715], [3.246, 9.125, 19.705], [2.917, 3.336, 15.859], [6.908, 8.195, 23.289], [1.382, 5.19, 15.438], [1.658, 5.53, 22.192], [6.909, 9.663, 21.895], [3.405, 6.941, 21.706], [9.965, 1.293, 16.674], [0.082, 9.582, 18.066], [6.454, 2.207, 12.414], [3.63, 7.708, 18.245], [8.53, 7.989, 19.701], [4.192, 1.641, 15.61], [9.633, 6.714, 16.029], [1.757, 10.017, 15.757], [8.199, 1.783, 17.518], [1.618, 2.261, 14.704], [4.947, 5.742, 14.202], [5.081, 4.506, 18.27], [8.597, 3.226, 18.686], [5.631, 8.899, 13.442], [4.068, 1.778, 13.134], [9.995, 9.057, 14.328], [1.539, 7.852, 19.702], [3.434, 6.988, 15.131], [3.298, 4.915, 17.504], [5.899, 2.459, 14.532], [10.034, 2.284, 14.864], [6.696, 8.327, 16.532], [7.99, 0.829, 12.782], [6.17, 7.362, 14.813]]}, "run_times": ["melt and quench of 2 cells with the learned potential PET-MAD, 64 runs (167 atoms): 2,119 to 5,516 s each on 4 vCPUs (AMD EPYC, Intel Xeon).", "r²SCAN relaxation, 127 runs (167 atoms): 116 to 1,240 s each on 16 vCPUs (AMD EPYC, Intel Xeon).", "HSE06 single point, 4 runs (167 atoms): 439 to 842 s each on 16 vCPUs (AMD EPYC, Intel Xeon)."]}